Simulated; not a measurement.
{"formula": "BaGeTeO6", "space_group": "P-6c2", "property": "lattice thermal conductivity", "of": {"temperature_K": 600}, "method": {"name": "the phonons' Boltzmann equation with three-phonon, four-phonon and isotope scattering, and wave-like tunnelling between branches, on forces from r²SCAN", "program": "The DFT code, phono3py 4.13 and FourPhonon 1.3, with our own scripts for the force constants", "known_error": "In our test of r²SCAN near 300 K on 44 crystals that are bonded in three dimensions, it lay typically 13% above single crystals' measured values and 50% above polycrystals', and one in ten was off by a factor of 2."}, "notes": ["The crystal is taken as perfectly ordered, and any mixing of its elements on one kind of site, as in a solid solution, would usually lower the conductivity, and greatly if their masses differ widely.", "The conductivity is a mean over directions, for the perfect lattice as it is at 0 K, whether or not that survives to this temperature.", "The force constants were fitted to the forces in 78 randomly displaced supercells, with Born charges found by perturbation theory with r²SCAN.", "The strongest bonds set the cubic forces' share, which says little of a loosely held atom.", "The carriers' medians are weighted by the heat that each mode carries, and that of the free path needn't be the product of the other two. These medians follow whichever modes still carry the heat, so more scattering can raise them.", "Branches are counted from the lowest at each wavevector.", "The phonons' mesh has 405 wavevectors, and a listed mode's share of the heat is that of all its equivalent wavevectors together. The modes nearest Γ also stand for the longer waves that the mesh misses, so their shares, and those of the lowest frequencies, depend on the mesh.", "Tunnelling between branches is in the conductivity, and is left out of the shares of the heat and of the medians.", "The grains' walls are taken to scatter every phonon. The values by axis within one grain have the bulk crystal's tunnelling.", "Wavevectors q are in the reciprocal axes of the conventional cell.", "The values leave out spin–orbit coupling.", "The remaining notes are on the crystal's structure and ground state.", "The gap in r²SCAN is typically 20 to 30% too narrow, by our tests."], "structure": {"cell": {"a": 5.109, "c": 11.669}, "sites": [["Ba", "2b", 0, 0, 0.25], ["Ge", "2c", "1/3", "2/3", 0], ["Te", "2e", "2/3", "1/3", 0], ["O", "12l", 0.0039, 0.3885, 0.093]], "relaxed_in": "r²SCAN", "starting_structure": "a calculated one from the Open Quantum Materials Database"}, "values": {"conductivity_W_per_m_K": 4.7, "conductivity_by_axis_W_per_m_K": {"a": 5.7, "b": 5.7, "c": 2.9}, "isotopically_pure_conductivity_W_per_m_K": 4.8, "conductivity_in_100_nm_grains_W_per_m_K": 3.6, "conductivity_by_axis_within_one_100_nm_grain_W_per_m_K": {"a": 4.4, "b": 4.4, "c": 2.1}, "frequency_below_which_heat_is_carried_in_100_nm_grains_cm-1": {"50%": 81, "90%": 300}, "percent_of_heat_by_the_lowest_three_branches_in_100_nm_grains": 41, "lattice_thermal_diffusivity_mm2_per_s": 1.8, "isochoric_heat_capacity_MJ_per_m3_K": 2.58, "heat_carriers": {"median_free_path_nm": 16, "median_speed_km_per_s": 2.7, "median_lifetime_ps": 7.0, "percent_of_heat_capacity_that_carries_half_the_heat": 1.9}, "frequency_below_which_heat_is_carried_cm-1": {"50%": 67, "90%": 275}, "percent_of_heat_by_frequency_cm-1": {"0 to 50": 26, "50 to 100": 42, "100 to 150": 10, "150 to 200": 8, "200 to 250": 2, "250 to 300": 5, "300 to 350": 4, "over 350": 4}, "percent_of_heat_by_branch": {"1": 11, "2": 20, "3": 21, "4": 6, "5": 8, "6": 3, "7 to 54": 31}, "modes_that_carry_the_most_heat": [{"branch": 3, "at": "q = (1/9, 0, 0)", "equivalent_wavevectors": 6, "frequency_cm-1": 52, "speed_km_per_s": 5.8, "lifetime_ps": 20, "percent_of_heat": 7.3}, {"branch": 2, "at": "q = (1/9, 0, 0)", "equivalent_wavevectors": 6, "frequency_cm-1": 27, "speed_km_per_s": 3.0, "lifetime_ps": 61, "percent_of_heat": 5.8}, {"branch": 3, "at": "q = (1/9, 0, 1/5)", "equivalent_wavevectors": 12, "frequency_cm-1": 56, "speed_km_per_s": 5.2, "lifetime_ps": 11, "percent_of_heat": 5.0}, {"branch": 2, "at": "q = (1/9, 0, 1/5)", "equivalent_wavevectors": 12, "frequency_cm-1": 30, "speed_km_per_s": 2.9, "lifetime_ps": 22, "percent_of_heat": 3.1}, {"branch": 1, "at": "q = (1/9, 0, 1/5)", "equivalent_wavevectors": 12, "frequency_cm-1": 30, "speed_km_per_s": 2.9, "lifetime_ps": 21, "percent_of_heat": 2.9}, {"branch": 2, "at": "q = (1/9, 0, 2/5)", "equivalent_wavevectors": 12, "frequency_cm-1": 43, "speed_km_per_s": 2.7, "lifetime_ps": 29, "percent_of_heat": 2.9}, {"branch": 3, "at": "q = (0, 0, 1/5)", "equivalent_wavevectors": 2, "frequency_cm-1": 27, "speed_km_per_s": 4.7, "lifetime_ps": 52, "percent_of_heat": 2.8}, {"branch": 2, "at": "q = (1/9, 1/9, 1/5)", "equivalent_wavevectors": 12, "frequency_cm-1": 48, "speed_km_per_s": 2.8, "lifetime_ps": 14, "percent_of_heat": 1.6}], "heat_capacity_weighted_anharmonic_linewidth_percent_of_frequency": 2.4, "cubic_forces_at_classical_thermal_displacements_percent_of_harmonic": 18, "four_phonon_percent_of_heat_carrying_phonons_scattering": 8, "tunnelling_percent_of_conductivity": 8}, "ground_state": {"method": "r²SCAN", "program": "dft", "energy_above_hull_meV_per_atom": 0, "magnetic_order": "none"}, "notes_on_the_results": {"notes": ["The conductivity would be 8% higher without four-phonon scattering, and 1% lower in the relaxation-time approximation.", "Our own correction for the longest sound waves, which phono3py's mesh samples poorly, gives 11% of the conductivity.", "Tunnelling isn't calculated again for the mean values without four-phonon scattering, with one isotope of each element and in grains, but is held at 0.38 W/(m K).", "By the fitted force constants, the lowest optical mode at Γ is 56 cm⁻¹, moving the atoms mostly perpendicular to c, with 43% of its kinetic energy on Te, 33% on O and 24% on Ge; and the lowest mode of the waves that double the cell, at A, is 34 cm⁻¹, moving the atoms mostly perpendicular to c, with 32% of its kinetic energy on Te, 26% on Ba, 24% on O and 18% on Ge. Under 40 cm⁻¹ the fit can be off by tens of cm⁻¹, and can hide a weak instability.", "A separate calculation of its harmonic spectrum, by frozen waves, found no imaginary mode at its own wavevectors."]}, "run_times": {"this_property": ["Drawing of randomly displaced supercells: 2 s on 4 vCPUs (Intel Xeon).", "r²SCAN single point, 50 runs: from 14 s (54 atoms, 3 k-points) to 30 s (90 atoms, 2 k-points) on 4 vCPUs (AMD EPYC), summing to 19 min.", "r²SCAN single point, 32 runs: from 6 s (90 atoms, 3 k-points) to 23 s (90 atoms, 2×2×2 k-mesh) on 16 vCPUs (AMD EPYC), summing to 5.9 min.", "r²SCAN DFPT permittivity and Born charges with their ground state (18 atoms, 50 k-points, further k-points of its own for the field's response): 37 s on 4 vCPUs (Intel Xeon 6975P-C).", "phono3py and FourPhonon, phonon Boltzmann transport with three-phonon scattering and randomly sampled four-phonon processes, after a fit of force constants to given forces (18 atoms, 405 three-phonon q-points): 3.1 min on 16 vCPUs (Intel Xeon).", "Together these used 3.7 vCPU-hours."]}}